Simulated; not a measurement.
{"formula": "GaH4Br", "space_group": "P1", "property": "band gap", "method": {"name": "HSE06, without phonons or spin–orbit coupling, but for the values that name the coupling", "program": "dft", "known_error": "In our tests on 31 oxides and halides of Zn, Cd, Ga, In, Ge, Sn or Sb, HSE06's gap was nearly always narrower than the measured one, by 0.55 eV on average."}, "notes": ["HSE06's band edges were sought on its k-mesh, at points where the ground state's bands lie at or near their edges, and where its own levels pointed to a narrower gap. So a place that symmetry doesn't fix is usually taken from those bands, and is only rough.", "The change that spin–orbit coupling makes to the gap is from HSE06 made self-consistent with it.", "Coordinates of k are in the reciprocal axes of the conventional cell."], "caution": "The crystal's structure or ground state is in some doubt; see the notes after the results.", "structure": {"cell": {"a": 3.874, "b": 3.775, "c": 7.128, "alpha": 90.23, "beta": 91.95, "gamma": 89.9}, "sites": [["Ga", "1a", 0, 0, 0], ["H", "1a", -0.001, 0.0721, 0.5127], ["H", "1a", 0.1368, 0.9352, 0.5066], ["H", "1a", 0.5824, 0.5158, 0.3736], ["H", "1a", 0.5235, 0.4991, 0.2731], ["Br", "1a", 0.5867, 0.5023, 0.82]], "relaxed_in": "r²SCAN+rVV10", "starting_structure": "a calculated one from the Alexandria database"}, "values": {"band_gap_eV": 3.7, "gap_type": "indirect", "valence_top_at": "near k = (0.17, 0.16, −0.03)", "conduction_bottom_at": "near k = (0.32, −0.49, 0.02)", "least_direct_gap_eV": 4.1, "least_direct_gap_at": "zone-boundary point k = (0.5, 0, −0.5)", "band_gap_with_spin_orbit_eV": 3.54, "least_direct_gap_with_spin_orbit_eV": 4.08}, "ground_state": {"method": "r²SCAN+rVV10", "program": "dft", "energy_above_hull_meV_per_atom": 89, "band_gap_eV": 3.16, "magnetic_order": "none"}, "notes_on_the_results": {"notes": ["The remaining notes are on the crystal's structure and ground state.", "The crystal's relaxation moved far from the starting structure."]}, "run_times": {"this_property": ["HSE06 single point with band energies (6 atoms, 50 k-points, bands at 10 k-points): 14 s on 16 vCPUs (Intel Xeon).", "r²SCAN+SOC single point with band energies (6 atoms, 60 k-points, with a search for the band edges over many further k-points): 6 s on 16 vCPUs (Intel Xeon).", "HSE06+SOC single point with band energies (6 atoms, 50 k-points, bands at 5 k-points): 38 s on 16 vCPUs (Intel Xeon).", "r²SCAN single point, 2 runs (6 atoms): 7 s (90 k-points) and 12 s (360 k-points) on 4 vCPUs (Intel Xeon).", "r²SCAN single point with band energies, 3 runs (6 atoms, 90 k-points): from 7 s (bands at 111 k-points) to 13 s (bands at 60 k-points) on 4 vCPUs (Intel Xeon), summing to 31 s.", "Together these used 19 vCPU-minutes."]}}